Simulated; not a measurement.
{"formula": "Ga(PHS3)(SH)", "space_group": "P1", "property": "band gap", "method": {"name": "HSE06, without phonons or spin–orbit coupling, but for the values that name the coupling", "program": "dft", "known_error": "In our tests on 150 semiconductors to which it gave 1 to 4 eV, HSE06 missed the measured gap by 0.3 eV on average, and was up to about 1 eV too narrow in ionic ones."}, "notes": ["HSE06's band edges were sought on its k-mesh, at points where the ground state's bands lie at or near their edges, and where its own levels pointed to a narrower gap. So a place that symmetry doesn't fix is usually taken from those bands, and is only rough.", "Coordinates of k are in the reciprocal axes of the conventional cell."], "structure": {"cell": {"a": 4.793, "b": 5.971, "c": 6.424, "alpha": 88.05, "beta": 106.51, "gamma": 111.41}, "sites": [["Ga", "1a", 0, 0, 0], ["P", "1a", 0.8083, 0.3851, 0.2264], ["H", "1a", 0.1612, 1.0495, 0.6375], ["H", "1a", 0.7099, 0.7663, 0.3398], ["S", "1a", 0.4218, 0.1264, 0.3042], ["S", "1a", 0.6227, 0.6768, 0.1274], ["S", "1a", 0.7829, 0.2839, 0.9102], ["S", "1a", 1.0107, 0.8311, 0.6993]], "relaxed_in": "r²SCAN+rVV10", "starting_structure": "a calculated one from the Alexandria database"}, "values": {"band_gap_eV": 3.41, "gap_type": "indirect", "valence_top_at": "near k = (−0.13, 0.21, 0.12)", "conduction_bottom_at": "near k = (0.07, −0.55, 0.41)", "least_direct_gap_eV": 3.51, "least_direct_gap_at": "near k = (−0.07, 0.27, 0.05)", "band_gap_with_spin_orbit_eV": 3.39}, "ground_state": {"method": "r²SCAN+rVV10", "program": "dft", "energy_above_hull_meV_per_atom": 87, "band_gap_eV": 2.69, "magnetic_order": "none"}, "notes_on_the_results": {"notes": ["The gap with spin–orbit coupling is HSE06's, less the 0.02 eV that the coupling takes from the gap in r²SCAN on this structure."]}, "run_times": {"this_property": ["HSE06 single point with band energies (8 atoms, 60 k-points, bands at 12 k-points): 43 s on 16 vCPUs (Intel Xeon).", "r²SCAN single point, 2 runs (8 atoms): 11 s (60 k-points) and 30 s (240 k-points) on 4 vCPUs (Intel Xeon).", "r²SCAN single point with band energies (8 atoms, 60 k-points, bands at 230 k-points): 10 s on 16 vCPUs (Intel Xeon).", "r²SCAN single point with band energies, 2 runs (8 atoms, 60 k-points): 17 s (bands at 45 k-points) and 18 s (bands at 53 k-points) on 4 vCPUs (Intel Xeon).", "r²SCAN+SOC single point with band energies (8 atoms, 60 k-points, with a search for the band edges over many further k-points): 32 s on 16 vCPUs (Intel Xeon).", "Together these used 28 vCPU-minutes.", "Of these, the runs added for a study of the band edges with spin–orbit coupling (methods run: r²SCAN, r²SCAN+SOC) used 16 vCPU-minutes.", "A calculation may also rest on runs that weren't added for it."]}}